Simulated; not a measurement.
{"formula": "K(NH3)2S", "space_group": "C2/c", "property": "Bader charges", "method": {"name": "r²SCAN+rVV10, with Bader's analysis of the density", "program": "our DFT code", "known_error": "In our tests on over 100 crystals, our DFT code's and VASP's mean charges of an element differed by 0.01 e in the median, and by about 0.3 e at most, in perchlorates, where our DFT code's match a calculation with all the electrons."}, "notes": ["A Bader charge is not an oxidation state: in a salt it's usually smaller, and in an alloy it also counts how the atoms share the space.", "Our own script averages the atoms' charges, and gives any maximum of the density on a bond between two like atoms of a non-metal or metalloid to those atoms.", "Electrons between the atoms, as in an electride, count as an atom's unless the density has a maximum there."], "caution": "The crystal's structure or ground state is in some doubt; see the notes after the results.", "values": {"mean_charges_e": {"K": 0.83, "N": -1.17, "H": 0.38, "S": -0.77}, "mean_basin_volumes_Å3": {"K": 21.6, "N": 18.5, "H": 3.9, "S": 30.8}}, "structure": {"cell": {"a": 6.12, "b": 18.551, "c": 4.947, "beta": 126.36}, "sites": [["K", "4e", 0, 0.0798, 0.25], ["N", "8f", 0.2124, 0.3215, 0.1791], ["H", "8f", 0.0565, 0.2862, 0.0908], ["H", "8f", 0.123, 0.3706, 0.0761], ["H", "8f", 0.2028, 0.1916, 0.9392], ["S", "4e", 0, 0.5153, 0.25]], "relaxed_in": "r²SCAN+rVV10", "starting_structure": "a calculated one from the Alexandria database"}, "ground_state": {"method": "r²SCAN+rVV10", "program": "our DFT code", "energy_above_hull_meV_per_atom": 53, "magnetic_order": "none"}, "notes_on_the_results": {"notes": ["The remaining notes are on the crystal's structure and ground state.", "The ground state's bands, in r²SCAN+rVV10, touch or overlap only slightly, and that functional can close a real gap."]}, "run_times": {"this_property": ["Our DFT code, r²SCAN+rVV10 single point with Bader charges (20 atoms, 400 k-points): 8 s on 16 vCPUs (AMD EPYC)."]}}